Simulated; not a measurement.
{"formula": "Y3CuO6", "space_group": "P-1", "property": "point defect", "of": {"defect": "Cl on O's site", "site": ["O", "2i", 0.1499, 0.2904, 0.388]}, "method": {"name": "HSE06 supercell at one k-point, with the atoms held where r²SCAN left them after a search in PBEsol, and corrected for its size", "program": "VASP 6.6.1, with our DFT code for the band gap and the permittivities, and pydefect 0.10.1 for the correction", "known_error": "Twenty donors' levels were 0.13 eV from measured ones on average, but the eight deeper than 0.1 eV were 0.3 off and the worst 1.2."}, "notes": ["Only the nearest neighbours are listed, so longer bonds may be left out.", "The remaining notes are on the crystal's structure and ground state.", "In our tests on oxides and fluorides of Cu or Ag that is beyond divalent, the gap in r²SCAN was typically 45 to 65% narrower than HSE06's, which may itself be too wide."], "caution": "Some of these results are doubtful; see the notes after them.", "structure": {"cell": {"a": 3.579, "b": 5.394, "c": 6.826, "alpha": 91.11, "beta": 102.29, "gamma": 91.53}, "sites": [["Y", "1a", 0, 0, 0], ["Y", "2i", 0.3908, 0.468, 0.73], ["Cu", "1b", 0, 0, 0.5], ["O", "2i", 0.1236, 0.8049, 0.302], ["O", "2i", 0.1499, 0.2904, 0.388], ["O", "2i", 0.4798, 0.7428, 0.9788]], "relaxed_in": "r²SCAN", "starting_structure": "a calculated one from the Open Quantum Materials Database"}, "values": {"host_band_gap_eV": 2.26, "stable_charges": [1, 0], "transition_levels": [{"charges": "+1/0", "above_valence_band_eV": 0.9, "below_conduction_band_eV": 1.36}]}, "ground_state": {"method": "r²SCAN", "program": "our DFT code", "energy_above_hull_meV_per_atom": 20, "magnetic_order": "none"}, "notes_on_the_results": {"notes": ["Charges from +1 to −1 were calculated, in a supercell of 60 atoms whose images lie 9.9 Å apart. There, at one mean-value k-point, away from Γ, VASP relaxed eleven defect structures with PBEsol, and then, with r²SCAN, the best at each charge that the defect held. A relaxation stops, often at its first step in the second functional, once it is predicted to gain under 4 meV more in the first or 8 meV in the second, and that gain is counted. One that runs out of steps may have up to 50 meV left. The size correction (after Kumagai and Oba) uses a static permittivity of 12 to 21 by axis. Of three sites it is on the one that is lowest at a charge of +1, by 0.08 and 0.10 eV in PBEsol. Its other charges were started only there, and on another site its levels may differ.", "VASP then ran HSE06 on two of the defect's structures and on the perfect cell, with the atoms held. Those are the states that were stable in r²SCAN or might become so, and the hybrid hasn't tested any other charge. The valence-band top is the perfect cell's highest level, moved by r²SCAN's step from its k-point to the true top, and the gap of 2.3 eV is HSE06's by our DFT code.", "As the Fermi level rises through the gap, the defect's charge goes from +1 to 0. (+1/0) lies 0.90 eV above the valence-band top and 1.36 eV below the conduction-band bottom. No negative state was found to be stable in the gap.", "Counting from the valence-band top, the study from r²SCAN's energies, in the same gap, has (+1/0) at 1.35 eV.", "At a charge of +1, it has 1 Cu at 2.09 Å and 4 Y at 2.60 to 2.98 Å, where O had 1 Cu at 1.87 Å and 4 Y at 2.35 to 2.99 Å. At a charge of 0, with one unpaired electron and 66% of the atoms' spin on one Cu, it has 1 Cu at 2.19 Å and 4 Y at 2.56 to 2.93 Å, where O had 1 Cu at 1.87 Å and 4 Y at 2.35 to 2.99 Å.", "At a charge of −1 the extra electrons spread widely from each of the search's usual starting structures that settled in PBEsol, whose conduction band lies too low. So three distorted starting structures were relaxed again at a k-point where that band lies 0.23 eV higher. None gave a settled structure with those electrons localised in the gap. A DX centre isn't ruled out."]}, "run_times": {"this_property": ["Our DFT code, r²SCAN single point (10 atoms, 84 k-points): 9 s on 4 vCPUs (AMD EPYC).", "Our DFT code, HSE06 single point with band energies (10 atoms, 128 k-points, bands at 1 k-point): 2.6 min on 16 vCPUs (AMD EPYC).", "Our DFT code, r²SCAN single point with band energies (10 atoms, 144 k-points, bands at 4 k-points): 10 s on 4 vCPUs (AMD EPYC).", "Our DFT code, r²SCAN DFPT Γ-point phonons, permittivity and Born charges with their ground state (10 atoms, 192 k-points, further k-points of its own for the field's response): 38 s on 16 vCPUs (Intel Xeon).", "pydefect, finite-size charge corrections, 11 runs: 2 to 3 s each on 4 vCPUs, summing to 27 s.", "Its runs, timed or not, include those on the perfect crystal, and the semilocal search for the defect's structures."]}}